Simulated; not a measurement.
{"formula": "Hg3UBr6", "space_group": "Pnnm", "property": "Bader charges", "method": {"name": "r²SCAN+rVV10, with Bader's analysis of the density", "program": "our DFT code", "known_error": "In our tests on over 100 crystals, our DFT code's and VASP's mean charges of an element differed by 0.01 e in the median, and by about 0.3 e at most, in perchlorates, where our DFT code's match a calculation with all the electrons."}, "notes": ["A Bader charge is not an oxidation state: in a salt it's usually smaller, and in an alloy it also counts how the atoms share the space.", "Our own script averages the atoms' charges, and gives any maximum of the density on a bond between two like atoms of a non-metal or metalloid to those atoms.", "Electrons between the atoms, as in an electride, count as an atom's unless the density has a maximum there.", "The values leave out spin–orbit coupling.", "The remaining notes are on the crystal's structure and ground state.", "A partly filled 5f shell has several states in r²SCAN, and a calculation can end in one that is up to 0.1 eV per atom above the lowest, with another gap and another ranking of the magnetic orders.", "The ground state's moments on uranium are the spins alone, without the orbital moments that spin–orbit coupling brings. The real moments on uranium, and their order, may be quite different, or they may vanish.", "The ground state's band edges weren't searched for again with spin–orbit coupling, so its gap with that may be too wide. The ground state's two gaps alone don't show whether spin–orbit coupling has inverted the bands.", "r²SCAN+rVV10 can give a metal moments that are too large, or that the real one lacks, and can choose the wrong order."], "caution": "The crystal's structure or ground state is in some doubt; see the notes after the results.", "values": {"mean_charges_e": {"Hg": 0.25, "U": 2.25, "Br": -0.5}, "mean_basin_volumes_Å3": {"Hg": 32.6, "U": 18.5, "Br": 38.0}}, "structure": {"cell": {"a": 8.101, "b": 8.986, "c": 9.698}, "sites": [["Hg", "2a", 0, 0, 0], ["Hg", "4g", 0.3326, -0.0019, 0], ["U", "2b", 0, 0, 0.5], ["Br", "4g", 0.1899, 0.5948, 0], ["Br", "8h", 0.0717, 0.7984, 0.3023]], "relaxed_in": "r²SCAN+rVV10", "starting_structure": "a calculated one from the Alexandria database"}, "ground_state": {"method": "r²SCAN+rVV10", "program": "our DFT code", "energy_above_hull_meV_per_atom": 68, "magnetic_order": "antiferromagnetic", "kind_of_order_is_decided_in_this_method": false}, "notes_on_the_results": {"notes": ["The basins leave out 2% of the cell, where the density is under 0.001 electrons per bohr³.", "The remaining notes are on the crystal's structure and ground state.", "The magnetic order is undecided, since the lowest states are too close to rank with confidence.", "r²SCAN puts the filled 5f levels of uranium too high and the empty ones too low, which can close a gap. Such salts are usually insulators, so the real crystal may well have a gap."]}, "run_times": {"this_property": ["Our DFT code, r²SCAN+rVV10 single point with Bader charges (40 atoms, 64 k-points, spin-polarised): 4.1 min on 16 vCPUs (AMD EPYC)."]}}